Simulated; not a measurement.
{"formula": "BiFe2SnO6", "space_group": "P1", "property": "effective masses", "method": {"name": "r²SCAN+U without spin–orbit coupling or phonons, as the bare bands' conductivity masses, averaged over each edge's carriers at 300 K", "program": "The DFT code and BoltzTraP2 26.3.1", "known_error": "We have no test on magnets or on bands as narrow as its holes', whose masses depend strongly on the functional and the U, and whose real carriers often hop as small polarons."}, "notes": ["A carrier's mass is the harmonic mean over directions.", "The distance to the next band is the least at one k-point, among the states within 0.1 eV of the edge.", "A density-of-states mass is that of one band with both spins which would hold as many carriers.", "Spin–orbit coupling on its heavy atoms can change the masses markedly.", "The moments are held in their order, which a real crystal may have lost at 300 K. Another order, even of nearly the same energy, can halve or double a heavy mass.", "Values are capped at 50 mₑ. A heavier mass is only rough, and the interpolation's noise can make it far too light.", "These masses can depend strongly on the U, and with the same U two codes differed by a quarter in one of our tests. Real carriers in such a crystal may hop as small polarons, which are left out.", "Coordinates of k are in the reciprocal axes of the conventional cell.", "The remaining notes are on the crystal's structure and ground state.", "In our tests on oxides, the gap in r²SCAN with a U missed measured ones by 0.5 eV on average, and was about as often too wide as too narrow.", "r²SCAN+U can choose the wrong magnetic order, or give one to a crystal that really has none."], "structure": {"cell": {"a": 5.4, "b": 5.399, "c": 5.748, "alpha": 91.05, "beta": 117.03, "gamma": 119.78}, "sites": [["Bi", "1a", 0, 0, 0], ["Fe", "1a", 0.5465, 0.2703, 0.8335], ["Fe", "1a", 0.564, 0.7837, 0.3548], ["Sn", "1a", 0.9659, 0.4855, 0.4596], ["O", "1a", 0.0511, 0.1856, 0.6374], ["O", "1a", 0.0881, 0.4507, 0.1671], ["O", "1a", 0.4418, 0.8814, 0.6422], ["O", "1a", 0.5147, 0.0705, 0.1699], ["O", "1a", 0.7046, 0.6319, 0.158], ["O", "1a", 0.7516, 0.5787, 0.6364]], "relaxed_in": "r²SCAN+U (U = 2.5 eV on Fe)", "starting_structure": "a calculated one from the Alexandria database"}, "values": {"electron_mass_mₑ": 1.1, "electron_masses_by_direction_mₑ": {"at 6° from [1−10]": 0.81, "at 6° from [110]": 0.84, "normal to the ab plane": 3.1}, "electron_density_of_states_mass_mₑ": 0.74, "effective_density_of_conduction_states_at_300_K_per_cm3": 1.6e+19, "conduction_bottom_at": "zone-boundary point k = (0, 0, 0.5)", "distance_to_the_next_conduction_band_of_its_spin_eV": 0.49, "distance_to_the_conduction_bottom_of_the_other_spin_eV": 1.03, "hole_mass_mₑ": 12, "hole_masses_by_direction_mₑ": {"at 3° from [101]": 5.9, "at 18° from [11−1]": 14, "at 27° from the normal to the ac plane": "over 50"}, "hole_density_of_states_mass_mₑ": 8.2, "effective_density_of_valence_states_at_300_K_per_cm3": 5.9e+20, "valence_top_at": "zone-boundary point k = (0, 0, 0.5)", "distance_to_the_next_valence_band_of_its_spin_eV": 0.76, "distance_to_the_valence_top_of_the_other_spin_eV": 0.69}, "ground_state": {"method": "r²SCAN+U", "program": "dft", "energy_above_hull_meV_per_atom": 85, "magnetic_order": "ferrimagnetic"}, "notes_on_the_results": {"notes": ["Holes, whose edge lies at the zone-boundary point k = (0, 0, 0.5): 5.86 mₑ at 3° from [101], 13.7 at 18° from [11−1] and 63 at 27° from the normal to the ac plane, with a harmonic mean of 11.6. Their density-of-states mass, that of one band with both spins which would hold as many carriers as all their valleys do, is 8.24 mₑ. At the edge's own wavevector, the next band of its spin lies 1.10 eV lower. Among the states within 0.1 eV of the edge, that vertical distance falls to about 0.76 eV. The other spin's edge lies about 0.69 eV lower."]}, "run_times": {"this_property": ["r²SCAN+U single point with band energies, 6 runs (10 atoms, 7×7×7 k-mesh, spin-polarised): from 23 s (bands at 1 k-point) to 44 s (bands at 320 k-points) on 16 vCPUs (AMD EPYC), summing to 3.6 min.", "BoltzTraP2, band interpolation and Boltzmann transport (10 atoms, 3 bands, 723 irreducible k-points): 16 s on 4 vCPUs (AMD EPYC).", "Together these used 59 vCPU-minutes."]}}